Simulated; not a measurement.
{"property": "adsorption energy", "adsorbate": "HfCl4", "adsorbate_name": "hafnium tetrachloride", "adsorbate_formula": "Cl4Hf", "surface": "bare Re(0001)", "series": ["Adsorption of the compounds MCl4 on bare Re(0001), changing the central atom M", "Adsorption of HfCl4 on the close-packed faces of bare metals, changing the metal"], "definition": "The energy of the slab with one adsorbate, less those of the relaxed clean slab and the free adsorbate, so that a negative one means binding. It has no zero-point, thermal or spin–orbit term.", "method": "Plane-wave PAW DFT, with a dipole correction and Gaussian smearing of 0.2 eV, extrapolated to none. r²SCAN+rVV10 relaxed the slabs at a cutoff of 570 eV with a shifted 2×2 mesh, and their energies are single points with a Γ-centred 3×3 mesh. rev-vdW-DF2 and vdW-DF2 each relaxed the lowest structure and its references again, with no search of its own (so a looser form may be lower in it) and with the slab scaled to its own lattice, at 510 eV (570 for vdW-DF2). The free adsorbate is in a box, at Γ with 0.01 eV of smearing. The DFT code's cutoffs are the middle of a smooth edge, and its single points have its search for lower electronic states. The slab's runs have no spin.", "slab": "The slab was cut from the bulk crystal, with 4 atomic layers. The lowest 2 are held at the bulk's places. Its cell has 64 Re, and one adsorbate on one side, which is 0.95 per nm².", "search": "The learned potential PET-MAD with D3 and another learned potential proposed poses from 208 starts and 48 further moves. DFT took a few steps in 10 trials, and went on to relax 4. The search was for the whole molecule, and didn't look for its reactions, whose products may lie much lower. Starts were put in contact, so a barrier may lie between the gas and a structure here.", "known_errors": "Against 16 measured energies of NH₃ and small organic molecules on Cu, Ag, Au and Pt, r²SCAN+rVV10 failed our check. It missed them by 0.22 eV on average (31% of their mean), always binding too strongly, and changes between like cases by 0.22 eV (42%). The other methods' errors in the energies were 11% in rev-vdW-DF2, 34% in vdW-DF2 and 55% in RPBE (4 cases). None of those adsorbates had Cl or Hf. Against the RPA on its own structures, on Cu, Ru, Mo and TiN, r²SCAN+rVV10 bound molecules more strongly by 0.42 eV on average (44%, in 38 cases), and atoms and radicals by 0.45 eV (12%, in 17). rev-vdW-DF2 did so by 21% and 13%. In 70 random cases, two searches that were at least as thorough as this one differed by over 0.05 eV in five (by up to 1.2 eV, or about 50%), and in a sixth only one of them found a minimum with the molecule whole. So a lower structure is missed in a few per cent or more. In 25 cases, 1.3 to 2 times the area moved the energy by 0.02 eV on average (1%), and 0.19 at most. On ten metallic faces two more held layers moved CO's and O's energies by 0.06 eV on average (2%), and by 0.13 at most.", "adsorption_energy_eV": {"r²SCAN+rVV10": -2.6, "rev-vdW-DF2": -2.22, "vdW-DF2": -0.92}, "agreement": "The 3 functionals agree on the sign. They span 1.68 eV, or 65% of r²SCAN+rVV10's value.", "log10_of_the_desorption_rate_per_s": {"about": "Only an estimate, which takes the binding energy for the barrier. Its prefactor of 1e16 per second is assumed, and could be off by two or three powers of ten. Each 0.1 eV of error in the energy is about another, and r²SCAN+rVV10 mostly binds too strongly, so the true rate is probably higher, and may lie outside the range. A reaction may come first.", "150 °C": {"r²SCAN+rVV10": -15, "range_over_the_functionals": [-15, 5]}, "300 °C": {"r²SCAN+rVV10": -7, "range_over_the_functionals": [-7, 8]}}, "in_r²SCAN+rVV10": {"geometry": {"about": "A bond here is a distance within 0.4 Å of the sum of two covalent radii, or 0.3 Å with H.", "binding": "Its Hf is bonded to 4 Re of the surface; 4 of its Cl are each bonded to 1 Re of the surface.", "bonds_to_the_surface": {"adsorbate Hf (which had bonds to 4 Cl) to surface Re": {"ang": [2.69, 2.69, 3.2, 3.3], "bond_index_ICOBI": [0.64, 0.64, 0.21, 0.18]}, "adsorbate Cl (which had bonds to 1 Hf) to surface Re": {"ang": [2.62, 2.62, 2.63, 2.64], "bond_index_ICOBI": [0.24, 0.2, 0.2, 0.23]}}, "height_of_its_lowest_Hf_over_the_outermost_Re_ang": 2.28, "its_most_changed_bonds_free_and_adsorbed_ang": {"Hf–Cl": [[2.3, 2.511], [2.3, 2.511], [2.3, 2.463], [2.3, 2.459]]}, "largest_move_in_the_slab_but_for_H_ang": {"Re": 0.11}, "shortest_distance_to_its_periodic_images_ang": 5.99}, "parts_of_the_energy_eV": {"straining_the_slab": 0.29, "straining_the_adsorbate": 2.86, "between_its_periodic_images_without_the_slab": 0.0, "joining_the_two_in_those_shapes": -5.75}, "rVV10's_term_within_the_whole_eV": -0.91, "bader_charges_e": {"net_on_the_adsorbate's_atoms": -0.59, "at_its_closest_bonds_before_and_after": {"adsorbate Hf (which had bonds to 4 Cl)": [2.39, 1.94], "adsorbate Cl (which had bonds to 1 Hf)": [-0.6, -0.65], "surface Re": [-0.08, -0.13]}}, "dipole_of_the_free_adsorbate_debye": 0.01, "work_function_clean_and_covered_eV": [5.11, 4.64], "d_band_centre_of_the_clean_site_from_the_fermi_level_eV": {"Re": -0.39}, "vibrations": {"about": "Harmonic and unscaled. The slab is fixed but for atoms bonded to the adsorbate (unless 6.5 or more times as heavy as their partner), so some modes are partly the slab's. The zero-point change is with all of it fixed. The adsorbed list has only modes with over 12% of their kinetic energy on the adsorbate. Modes against the surface are rough, and those under 100 cm⁻¹ aren't listed.", "free_per_cm": [398, 396, 396, 383, 103, 103, 103, 103, 103], "adsorbed_per_cm": [290, 284, 252, 242, 203, 170, 166, 163, 160, 153, 147, 146, 141, 131, 130, 127, 118, 116, 114, 100, 100], "change_of_zero_point_energy_on_adsorption_eV": 0.01}, "other_relaxed_structures": [{"binding": "Its Hf is bonded to 2 Re of the surface; 3 of its Cl are each bonded to 1 Re of the surface.", "closest_bonds": ["adsorbate Hf (which had bonds to 4 Cl) to surface Re, 2.67 Å", "adsorbate Hf (which had bonds to 4 Cl) to surface Re, 3.05 Å"], "energy_from_the_same_zero_eV": -2.5}, {"binding": "Its Hf is bonded to 4 Re of the surface; 2 of its Cl are each bonded to 1 Re of the surface; 1 of its Cl is bonded to 3 Re of the surface.", "closest_bonds": ["adsorbate Hf (which had bonds to 4 Cl) to surface Re, 2.73 Å", "adsorbate Hf (which had bonds to 4 Cl) to surface Re, 2.81 Å"], "energy_from_the_same_zero_eV": -2.48}, {"binding": "Its Hf is bonded to 4 Re of the surface; 1 of its Cl is bonded to 3 Re of the surface; 2 of its Cl are each bonded to 1 Re of the surface.", "closest_bonds": ["adsorbate Hf (which had bonds to 4 Cl) to surface Re, 2.70 Å", "adsorbate Hf (which had bonds to 4 Cl) to surface Re, 2.84 Å"], "energy_from_the_same_zero_eV": -2.47}], "structure": {"about": "In Å, from the slab's nearest atom, with z along the outward normal.", "cell_ang": [[11.006, 0.0, 0.0], [-5.503, 9.532, 0.0], [0.0, 0.0, 28.0]], "adsorbate": ["Hf 2.03 -1.17 2.18", "Cl 3.29 0.99 2.32", "Cl 0.79 -3.35 2.32", "Cl 4.12 -2.38 2.63", "Cl -0.07 0.04 2.62"], "nearest_atoms_of_the_slab": ["Re 0.00 0.00 0.00", "Re 2.80 0.06 -0.09", "Re 1.35 -2.46 -0.09", "Re 4.16 -2.40 -0.01", "Re 0.02 -4.79 -0.12", "Re 4.16 2.38 -0.12", "Re 1.38 2.40 -0.14", "Re -1.39 -2.40 -0.14", "Re 2.78 -4.79 -0.15", "Re 5.55 -0.01 -0.15", "Re -2.74 -0.01 -0.12", "Re -1.36 2.37 -0.12"]}}, "as_the_other_functionals_relaxed_it": {"rev-vdW-DF2": {"lattice_longer_by_percent": 0.5, "bond_from_its_Hf_to_Re_ang": 2.71}, "vdW-DF2": {"lattice_longer_by_percent": 3.0, "bond_from_its_Hf_to_Re_ang": 2.84}}, "orbital_levels_from_the_vacuum_eV": {"about": "An empty level within 1.2 eV of the vacuum is left out.", "r²SCAN+rVV10": {"free_adsorbate": {"highest_filled": -8.66, "lowest_empty": -2.77}}}, "runs_below": "They are those on the slab with its adsorbate, and any that ran out of memory. The references' had like inputs, and are left out with their warnings. The first steps were stopped after six on purpose, which the DFT code can call a failure.", "run_times": ["relaxations with a learned potential, and not DFT (69 atoms): 20 s on one shared H100.", "search for poses with the learned potential PET-MAD-S 1.6.0 and D3 (69 atoms): 724 s on 16 vCPUs (AMD EPYC).", "r²SCAN+rVV10 first steps from several poses in the DFT code, 3 runs (69 atoms): 400 to 728 s each on 8 vCPUs (AMD EPYC).", "r²SCAN+rVV10 relaxation, 2 runs (69 atoms): 171 to 193 s each on 8 vCPUs (AMD EPYC).", "r²SCAN+rVV10 forces at displaced structures, for vibrations, in the DFT code (69 atoms): 4,188 s on 8 vCPUs (AMD EPYC).", "run in the DFT code that needed more memory: 732 s on 8 vCPUs (AMD EPYC).", "r²SCAN+rVV10 single point (69 atoms): 484 s on 16 vCPUs (AMD EPYC).", "r²SCAN+rVV10 single point, 3 runs (69 atoms): 411 to 489 s each on 8 vCPUs (AMD EPYC).", "rev-vdW-DF2 relaxation (69 atoms): 146 s on 8 vCPUs (AMD EPYC).", "rev-vdW-DF2 single point (69 atoms): 103 s on 8 vCPUs (AMD EPYC).", "vdW-DF2 relaxation (69 atoms): 257 s on 8 vCPUs (AMD EPYC).", "vdW-DF2 single point (69 atoms): 147 s on 8 vCPUs (AMD EPYC)."]}